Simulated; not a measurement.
{"formula": "CsOs2O6", "space_group": "Fd-3m", "property": "sound speeds, the Debye temperature, and rough estimates of the thermal conductivity", "method": {"name": "Christoffel's equation for sound, starting from the crystal as relaxed in SCAN", "program": "VASP 6.6.1", "in_general": "The elastic constants, from strained cells in the ground state's own method, give the speeds and the Debye temperature. Cahill's model gives the conductivity of a glass, and Slack's formula a rough one for the crystal, with no scattering calculated and the anharmonicity guessed from Poisson's ratio. In our test on 51 measured crystals, with r²SCAN's elastic constants, Slack's was typically off by a factor of 2.6, either way. The ground state's own program gives the stresses. Our own scripts fit the elastic constants to them, and apply the published formulas.", "caveats": ["The ground state's runs didn't search the filling of the open d or f shell, so a state of lower energy, perhaps with a gap, may have been missed."]}, "values": {"longitudinal_sound_speed_of_a_polycrystal_in_km/s": null, "shear_sound_speed_of_a_polycrystal_in_km/s": null, "Debye_mean_of_the_sound_speeds_in_km/s": null, "highest_sound_speed_in_any_direction_in_km/s": null, "lowest_sound_speed_in_any_direction_in_km/s": null, "acoustic_impedance_of_a_polycrystal_in_MRayl": null, "Debye_temperature_from_the_elastic_constants_in_K": null, "least_lattice_thermal_conductivity_at_300_K_by_Cahill's_model_in_W/(m_K)": null, "lattice_thermal_conductivity_at_300_K_by_Slack's_formula_in_W/(m_K)": null}, "structure": {"origin_choice": 2, "cell": {"a": 10.123}, "sites": [["Cs", "8a", 0.125, 0.125, 0.125], ["Os", "16d", 0.5, 0.5, 0.5], ["O", "48f", 0.4354, 0.125, 0.125]], "relaxed_in": "SCAN", "starting_structure": "a calculated one from the Materials Project"}, "notes_on_the_results": {"notes": ["Sound, from the elastic constants by VASP's SCAN: not settled, since a strained cell's calculation failed."]}, "run_times": {"this_calculation": ["The learned potential PET-OMat, finite-difference Hessian to precondition DFT's relaxation (36 atoms): 15 s on 4 vCPUs (Intel Xeon).", "VASP, SCAN relaxation in a fixed cell for the elastic constants, unfinished (36 atoms, 384 k-points, spin-polarised): 10 h on 32 vCPUs (Intel Xeon).", "Together these used 320 vCPU-hours."]}}